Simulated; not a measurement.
{"formula": "BaRuO3", "space_group": "R-3m", "property": "dielectric response", "method": {"name": "PBEsol+U (U = 3.5 eV on Ru) perturbation theory, at 0 K, in its magnetic order and averaged over that order's domains", "program": "dft", "known_error": "In our tests of PBEsol on magnetic insulators, nearly all with a U, the electronic permittivity was typically 17% above the measured one (17 crystals, whose mean errors ran from 5 to 40%), and the static one typically 15% off, mostly too high, and at worst by about 43% (19, many measured at room temperature), but no tested crystal had a moment on a 4d or 5d metal."}, "notes": ["The indices and the reflectance, at normal incidence, hold well below the gap and above the vibrations, and the polarisability is by Clausius and Mossotti's relation. A single permittivity is a mean over directions, and the single index and the reflectance follow from the mean electronic permittivity. The principal indices are listed lowest first, and the birefringence is their spread.", "Tensors have x along a and y in the plane of a and b, and a Born tensor is that of the atom at its site's listed position, with a row for each direction of the field. An element's sites are numbered in the structure's order.", "The listed frequencies are harmonic, at Γ and transverse, with each degenerate set given once. Stability away from Γ wasn't calculated.", "The remaining notes are on the crystal's structure and ground state.", "A real form can lie above another if it is made at high pressure or temperature. DFT can also misrank two forms, as r²SCAN puts rutile above anatase, and hcp Co above bcc.", "r²SCAN can choose the wrong magnetic order, or give one to a crystal that really has none."], "caution": "Some of these results are doubtful; see the notes after them.", "structure": {"cell": {"a": 5.755, "c": 21.702}, "sites": [["Ba", "3a", 0, 0, 0], ["Ba", "6c", 0, 0, 0.2191], ["Ru", "3b", 0, 0, 0.5], ["Ru", "6c", 0, 0, 0.3837], ["O", "9e", 0.5, 0, 0], ["O", "18h", 0.1554, 0.8446, 0.5598]], "relaxed_in": "r²SCAN", "starting_structure": "a calculated one from the Materials Project"}, "values": {"static_permittivity": 53.6, "electronic_permittivity": 17.7, "ionic_permittivity": 35.9, "refractive_index": 4.21, "principal_refractive_indices": [2.88, 2.88, 6.042], "birefringence": 3.163, "reflectance_below_the_gap": 0.379, "electronic_polarisability_Å3_per_formula_unit": 13.6, "static_permittivity_tensor": [[24.3, 0, 0], [0, 24.3, 0], [0, 0, 112]], "electronic_permittivity_tensor": [[8.29, 0, 0], [0, 8.29, 0], [0, 0, 36.5]], "born_charges_e": [{"site": "Ba1", "mean": 3.22, "tensor": [[3.15, 0, 0], [0, 3.15, 0], [0, 0, 3.36]]}, {"site": "Ba2", "mean": 3.04, "tensor": [[3.11, 0, 0], [0, 3.11, 0], [0, 0, 2.91]]}, {"site": "Ru1", "mean": 7.12, "tensor": [[1.32, 0, 0], [0, 1.32, 0], [0, 0, 18.73]]}, {"site": "Ru2", "mean": 3.64, "tensor": [[5.59, 0, 0], [0, 5.59, 0], [0, 0, -0.26]]}, {"site": "O1", "mean": -4.28, "tensor": [[-1.75, 0, 0], [0, -5.14, 2.69], [0, 8.08, -5.95]]}, {"site": "O2", "mean": -1.81, "tensor": [[-2.22, 0.52, 0.06], [0.52, -1.62, -0.04], [1.43, -0.83, -1.59]]}], "infrared_active_frequencies_cm-1": [39, 66, 77, 105, 120, 227, 227, 299, 310, 339, 408, 436, 537, 580, 589, 674], "permittivity_that_each_adds": [1.75, 8.73, 0.52, 1.66, 3.36, 10.8, 0.04, 0.23, 1.05, 0.19, 0.13, 2.98, 2.51, 0.01, 0.66, 1.26], "other_optical_frequencies_cm-1": [78, 93, 167, 179, 196, 293, 298, 305, 444, 465, 553, 641], "highest_polar_longitudinal_frequency_cm-1": 726}, "measured": ["Measured: highest zone-centre phonon 625 cm⁻¹ (9-layer polytype, single crystal, 300 K, Raman scattering)."], "ground_state": {"method": "r²SCAN", "program": "dft", "energy_above_hull_meV_per_atom": 6, "magnetic_order": "antiferromagnetic"}, "notes_on_the_results": {"notes": ["Perturbation theory here doesn't take r²SCAN with spin, so the crystal was relaxed again in PBEsol+U, with a U of 3.5 eV on Ru. These results are for that crystal, and the structure that is given is the one from which it began. The new cell is 2.5% smaller, and its gap on the k-mesh is 0.58 eV.", "Of the 35.9 that the ions add to the mean permittivity, 10.8 comes from the vibration at 227 cm⁻¹ (kinetic energy 68% Ru and 31% O), 8.73 from that at 66 cm⁻¹ (52% Ba, 31% Ru and 17% O) and 3.36 from that at 120 cm⁻¹ (66% Ba, 20% Ru and 14% O). The lowest vibration that adds 0.1 or more is at 39 cm⁻¹ (62% O, 23% Ru and 15% Ba), and adds 1.75. The polar vibrations' mean frequency, weighted by what each adds and taken over inverse squares, is 96 cm⁻¹.", "The lowest optical vibration's kinetic energy is 62% O, 23% Ru and 15% Ba, and the highest one's 95% O.", "With so narrow a gap the electronic permittivity can be far off.", "Whether it has a gap depends on its magnetic state, since it is a metal in at least one other that was tried.", "The structure's symmetry forbids piezoelectricity.", "The remaining notes are on the crystal's structure and ground state.", "The crystal lies 6 meV per atom above another structure of this formula, one from the Materials Project in space group P6_3/mmc.", "Without a U, the gap in r²SCAN of a compound with moments on an open d shell can be several times too narrow.", "The ground state leaves out spin–orbit coupling, which is strong on Ru, and can change or remove the moments, and with them the order and any gap."]}, "run_times": {"this_property": ["PBEsol+U single point, 4 runs (15 atoms, spin-polarised): from 12 s (30 k-points, light settings) to 48 s (50 k-points) on 4 vCPUs (AMD EPYC), summing to 95 s.", "PBEsol+U single point, 2 runs (15 atoms, spin-polarised): 19 s (50 k-points) and 47 s (240 k-points) on 16 vCPUs.", "PBEsol+U search for the lowest filling of the orbitals, 2 runs (15 atoms, spin-polarised, light settings): 12 s (15 k-points) and 76 s (16 k-points) on 4 vCPUs (AMD EPYC).", "PBEsol+U relaxation, 3 runs (15 atoms, spin-polarised): from 35 s (200 k-points, 2 steps) to 3.9 min (108 k-points, 9 steps) on 16 vCPUs (AMD EPYC), summing to 5.3 min.", "PBEsol+U single point with band energies, 3 runs (15 atoms, 200 k-points, spin-polarised): from 48 s (bands at 74 k-points) to 89 s (bands at 173 k-points) on 16 vCPUs, summing to 3.1 min.", "PBEsol+U DFPT Γ-point phonons, permittivity and Born charges with their ground state (15 atoms, 200 k-points, 1,280-point k-mesh for the field's response in a reduced basis, spin-polarised): 25 min on 32 vCPUs (Intel Xeon).", "Together these used 16 vCPU-hours."]}}